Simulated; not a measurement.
{"formula": "HfNbB3", "space_group": "Cmcm", "property": "plasma frequency and Fermi velocity", "method": {"name": "r²SCAN", "program": "The DFT code and BoltzTraP2 26.3.1", "known_error": "In our tests on 28 metals, its plasma frequencies missed the measured ones by 13% in the median and were mostly too high, most of all in the magnets Fe and FeSn, at 1.7 and 2.6 times the measured."}, "notes": ["BoltzTraP2 interpolated the bands from 872 irreducible k-points. The sums over the Fermi surface are at 300 K, without spin–orbit coupling. The plasma frequency is Drude's, unscreened. All electrons are taken to have one mean free path λ, which isn't calculated. Correlations that make electrons heavier are left out."], "structure": {"cell": {"a": 3.389, "b": 19.614, "c": 3.156}, "sites": [["Hf", "4c", 0, 0.0698, 0.25], ["Nb", "4c", 0, 0.796, 0.25], ["B", "4c", 0, 0.3838, 0.25], ["B", "4c", 0, 0.4767, 0.25], ["B", "4c", 0, 0.6654, 0.25]], "relaxed_in": "r²SCAN", "starting_structure": "a calculated one, made by putting other elements into a structure from the Materials Project or the Crystallography Open Database and relaxing it with the learned potential PET-OMat"}, "values": {"plasma_frequency_eV": 4.18, "rms_fermi_velocity_1e5_m_per_s": 7.13, "resistivity_times_mean_free_path_1e-16_ohm_m2": 21.2, "lowest_plasma_frequency_eV": 3.87, "highest_plasma_frequency_eV": 4.57, "resistivity_times_mean_free_path_along_best_axis_1e-16_ohm_m2": 18.0, "resistivity_times_mean_free_path_along_worst_axis_1e-16_ohm_m2": 25.2}, "ground_state": {"method": "r²SCAN", "program": "dft", "energy_above_hull_meV_per_atom": 13, "magnetic_order": "none"}, "notes_on_the_results": {"notes": ["The plasma frequency is 4.57 eV along c, 4.07 along a and 3.87 along b, with a root mean square of 4.18. On their own k-mesh, these sums have 0.14 states per eV and atom at the Fermi level.", "The resistivity times λ is 18.0 × 10⁻¹⁶ Ω m² along c, 21.7 along a and 25.2 along b, with a harmonic mean of 21.2."]}, "run_times": {"this_property": ["r²SCAN single point with band energies (10 atoms, 440 k-points, bands at 134 k-points): 17 s on 4 vCPUs (AMD EPYC).", "r²SCAN single point with band energies, 4 runs (10 atoms, 440 k-points): from 11 s (bands at 320 k-points) to 15 s (bands at 872 k-points) on 16 vCPUs (AMD EPYC), summing to 53 s.", "BoltzTraP2, band interpolation and Boltzmann transport, 3 runs (10 atoms, 4 bands): from 7 s (134 irreducible k-points) to 9 s (872 irreducible k-points) on 4 vCPUs (Intel Xeon), summing to 23 s.", "Together these used 17 vCPU-minutes."]}}